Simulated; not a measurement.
{"formula": "K4GeSe4", "space_group": "P-43n", "property": "point defect", "of": {"defect": "Ba on K's site", "site": ["K", "24i", 0.089, 0.3507, 0.8677]}, "method": {"name": "HSE06 supercell at one k-point, with the atoms held where r²SCAN+rVV10 left them after a search in PBEsol, and corrected for its size", "program": "VASP 6.6.1, with our DFT code for the band gap and the permittivities, and pydefect 0.10.1 for the correction"}, "notes": ["Only the nearest neighbours are listed, so longer bonds may be left out.", "The remaining notes are on the crystal's structure and ground state.", "The gap in r²SCAN+rVV10 is typically 20 to 30% too narrow, by our tests."], "caution": "Some of these results are doubtful; see the notes after them.", "structure": {"cell": {"a": 13.19}, "sites": [["K", "8e", 0.1498, 0.1498, 0.1498], ["K", "24i", 0.089, 0.3507, 0.8677], ["Ge", "2a", 0, 0, 0], ["Ge", "6c", 0.25, 0.5, 0], ["Se", "8e", 0.3969, 0.3969, 0.3969], ["Se", "24i", 0.0984, 0.3472, 0.614]], "relaxed_in": "r²SCAN+rVV10", "starting_structure": "a calculated one from the Materials Project"}, "values": {"host_band_gap_eV": 3.23, "stable_charges": null, "transition_levels": [{"charges": "+1/0", "above_valence_band_eV": null, "below_conduction_band_eV": null}, {"charges": "0/-1", "above_valence_band_eV": null, "below_conduction_band_eV": null}]}, "ground_state": {"method": "r²SCAN+rVV10", "program": "our DFT code", "energy_above_hull_meV_per_atom": 0, "magnetic_order": "none"}, "notes_on_the_results": {"notes": ["Charges from +1 to −3 were calculated, in a supercell of 72 atoms whose images lie 13.2 Å apart. There, at one mean-value k-point, away from Γ, VASP relaxed 25 defect structures with PBEsol, and then, with r²SCAN+rVV10, the best at each charge that the defect held. A relaxation stops, often at its first step in the second functional, once it is predicted to gain under 4 meV more in the first or 8 meV in the second, and that gain is counted. One that runs out of steps may have up to 50 meV left. The size correction (after Kumagai and Oba) uses a static permittivity of 6.6. Of two sites it is on the one that is lowest at a charge of +1, by 0.07 eV in PBEsol. Its other charges were started only there, and on another site its levels may differ.", "VASP then ran HSE06 on four of the defect's structures and on the perfect cell, with the atoms held. Those are the states that were stable in r²SCAN or might become so, and the hybrid hasn't tested any other charge. The valence-band top is the perfect cell's highest level, moved by r²SCAN's step from its k-point to the true top, and the gap of 3.2 eV is HSE06's by our DFT code.", "As the Fermi level rises through the gap, the defect's charge seems to go from +1 to 0, then −1. (+1/0) isn't settled: at a charge of 0, the study in r²SCAN, with self-interaction taken out, traps its electron, and the hybrid binds it less than that study does, and by under 0.6 eV if at all, on a structure from that study. Whatever that state's energy, the charges +1 and −1 cross 2.81 eV above the valence-band top and 0.42 eV below the conduction-band bottom, so the donor level is at least that deep. (0/−1) isn't settled: at a charge of 0, the study in r²SCAN, with self-interaction taken out, traps its electron, and the hybrid binds it less than that study does, and by under 0.6 eV if at all, on a structure from that study. The charge of −1 may not be stable at all, since the state at a charge of 0 may lie lower.", "Counting from the valence-band top, the study from r²SCAN+rVV10's energies, in the same gap, has (+1/0) at 2.08 eV; (0/−1) unsettled at 3.22 eV. That study's energy at a charge of 0 isn't plain r²SCAN's, whose self-interaction tends to spread a carrier. The trapped electron's energy is taken from its orbital, as calculated in the same structure without that carrier. Not all of that study's levels are settled.", "At a charge of +1, it has 6 Se at 3.21 to 3.43 Å and 1 Ge at 3.45 Å, where K had 6 Se at 3.27 to 3.47 Å and 1 Ge at 3.38 Å. At a charge of −1, it has 1 Ge at 3.10 Å and 6 Se at 3.31 to 3.45 Å, where K had 6 Se at 3.27 to 3.47 Å and 1 Ge at 3.38 Å, and lies 0.4 Å off the site.", "With self-interaction taken out, the study in r²SCAN traps an electron 1.15 eV from the conduction-band bottom, at a charge of 0. Methods can differ by half an eV or more on such a carrier, even on one structure.", "These further numbers aren't settled. A state at a charge of 0 isn't counted, since a carrier is bound less than in r²SCAN with its self-interaction taken out. If it is counted, then by HSE06's own states, at +1, 0 and −1, (+1/0) lies 0.53 eV below the conduction-band bottom, and (0/−1) lies 0.31 eV below the conduction-band bottom.", "In r²SCAN another spin lay about as low at a charge of −1. The hybrid wasn't run with that spin, so such a charge may be more stable than it seems here.", "HSE06 often makes so wide a gap too narrow, by a few tenths of an eV or, in the widest, by over 2 eV, so levels may lie further from one edge or both than is given, and one just inside the true gap may be missed."], "on_the_method": {"known_error": "Twenty donors' levels were 0.13 eV from measured ones on average, but the eight deeper than 0.1 eV were 0.3 off and the worst 1.2."}}, "run_times": {"this_property": ["Our DFT code, r²SCAN single point (72 atoms, 4 k-points): 59 s on 4 vCPUs (Intel Xeon).", "Our DFT code, r²SCAN single point (72 atoms, 3×3×3 k-mesh): 55 s on 16 vCPUs (Intel Xeon).", "Our DFT code, r²SCAN single point with band energies, 4 runs (72 atoms): from 40 s (4 k-points, bands at 7 k-points) to 63 s (4 k-points, bands at 6 k-points) on 16 vCPUs (Intel Xeon), summing to 3.5 min.", "Our DFT code, HSE06 single point with band energies (72 atoms, 4 k-points, bands at 1 k-point): 46 min on 32 vCPUs (Intel Xeon).", "Our DFT code, r²SCAN DFPT Γ-point phonons, permittivity and Born charges with their ground state (72 atoms, 2×2×2 k-mesh, 4×4×4 k-mesh for the field's response in a reduced basis): 2.3 h on 32 vCPUs (Intel Xeon).", "pydefect, finite-size charge corrections, 35 runs: 2 to 4 s each on 4 vCPUs, summing to 1.7 min.", "Its runs, timed or not, include those on the perfect crystal, and the semilocal search for the defect's structures."]}}